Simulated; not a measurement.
{"formula": "Ag3Pd3Te8", "space_group": "R-3m", "property": "Bader charges", "method": {"name": "r²SCAN+rVV10, with Bader's analysis of the density", "program": "our DFT code", "known_error": "In our tests on over 100 crystals, our DFT code's and VASP's mean charges of an element differed by 0.01 e in the median, and by about 0.3 e at most, in perchlorates, where our DFT code's match a calculation with all the electrons."}, "notes": ["Sites are numbered by element in the order of the structure's list, and are given only where an element's atoms differ by 0.05 e or more.", "A Bader charge is not an oxidation state: in a salt it's usually smaller, and in an alloy it also counts how the atoms share the space.", "Our own script averages the atoms' charges, and gives any maximum of the density on a bond between two like atoms of a non-metal or metalloid to those atoms.", "Electrons between the atoms, as in an electride, count as an atom's unless the density has a maximum there.", "The values leave out spin–orbit coupling."], "values": {"mean_charges_e": {"Ag": 0.09, "Pd": -0.1, "Te": 0.01}, "charges_of_unlike_sites_e": {"Ag1": 0.13, "Ag2": 0.06}, "mean_basin_volumes_Å3": {"Ag": 23.2, "Pd": 18.1, "Te": 31.8}}, "structure": {"cell": {"a": 8.105, "c": 19.92}, "sites": [["Ag", "3a", 0, 0, 0], ["Ag", "6c", 0, 0, 0.3747], ["Pd", "9d", 0.5, 0, 0.5], ["Te", "6c", 0, 0, 0.2365], ["Te", "18h", 0.1529, 0.8471, 0.0917]], "relaxed_in": "r²SCAN+rVV10", "starting_structure": "a calculated one from the Alexandria database"}, "ground_state": {"method": "r²SCAN+rVV10", "program": "our DFT code", "energy_above_hull_meV_per_atom": 111, "magnetic_order": "none"}, "run_times": {"this_property": ["Our DFT code, r²SCAN+rVV10 single point with Bader charges (14 atoms, 6×6×6 k-mesh): 23 s on 16 vCPUs (Intel Xeon)."]}}